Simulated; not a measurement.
{"formula": "Mo4O4(PO4)5", "space_group": "Cc", "property": "Bader charges", "method": {"name": "r²SCAN+U (U = 2.7 eV on Mo), with Bader's analysis of the density", "program": "our DFT code", "known_error": "In our tests on over 100 crystals, our DFT code's and VASP's mean charges of an element differed by 0.01 e in the median, and by about 0.3 e at most, in perchlorates, where our DFT code's match a calculation with all the electrons."}, "notes": ["Sites are numbered by element in the order of the structure's list, and are given only where an element's atoms differ by 0.05 e or more.", "A Bader charge is not an oxidation state: in a salt it's usually smaller, and in an alloy it also counts how the atoms share the space.", "Our own script averages the atoms' charges, and gives any maximum of the density on a bond between two like atoms of a non-metal or metalloid to those atoms.", "The remaining notes are on the crystal's structure and ground state.", "The gap in r²SCAN+U may be too narrow, but a U on Mo or W can also open a gap in a crystal that is really a metal.", "r²SCAN+U can choose the wrong magnetic order, or give one to a crystal that really has none.", "A U can give moments to a compound with one d electron that really has none, as it does the metal SrVO₃, and VO₂, whose ions really pair."], "caution": "The crystal's structure or ground state is in some doubt; see the notes after the results.", "values": {"mean_charges_e": {"Mo": 2.91, "P": 3.91, "O": -1.3}, "charges_of_unlike_sites_e": {"Mo1": 2.99, "Mo2": 2.97, "Mo3": 2.71, "Mo4": 2.98, "O1": -1.4, "O2": -1.51, "O3": -1.38, "O4": -1.38, "O5": -1.38, "O6": -1.47, "O7": -1.35, "O8": -1.45, "O9": -1.46, "O10": -1.49, "O11": -1.37, "O12": -1.38, "O13": -1.52, "O14": -1.46, "O15": -0.75, "O16": -1.47, "O17": -0.66, "O18": -1.39, "O19": -1.39, "O20": -1.39, "O21": -1.38, "O22": -0.68, "O23": -1.42, "O24": -0.69}, "mean_basin_volumes_Å3": {"Mo": 8.9, "P": 2.8, "O": 15.7}}, "structure": {"cell": {"a": 17.475, "b": 8.352, "c": 15.016, "beta": 119.52}, "sites": [["Mo", "4a", 0, 0.1854, 0], ["Mo", "4a", 0.0597, 0.3045, 0.3285], ["Mo", "4a", 0.2611, 0.3054, 0.8045], ["Mo", "4a", 0.3165, 0.1917, 0.1299], ["P", "4a", 0.1456, 0.3251, 0.9171], ["P", "4a", 0.1588, 0.0988, 0.5653], ["P", "4a", 0.1723, 0.3287, 0.2149], ["P", "4a", 0.4054, 0.0081, 0.8544], ["P", "4a", 0.4128, 0.4883, 0.7745], ["O", "4a", -0.002, 0.0955, 0.2936], ["O", "4a", 0.0676, 0.249, 0.9158], ["O", "4a", 0.0786, 0.0061, 0.0462], ["O", "4a", 0.0906, 0.3107, 0.1066], ["O", "4a", 0.128, 0.4941, 0.3906], ["O", "4a", 0.1354, 0.1962, 0.4705], ["O", "4a", 0.1475, 0.2452, 0.2913], ["O", "4a", 0.1704, 0.2394, 0.8456], ["O", "4a", 0.1816, 0.4939, 0.7375], ["O", "4a", 0.1848, 0.196, 0.6598], ["O", "4a", 0.2265, 0.3253, 0.0281], ["O", "4a", 0.2346, 0.0169, 0.0819], ["O", "4a", 0.2515, 0.2501, 0.2206], ["O", "4a", 0.3232, 0.0872, 0.8413], ["O", "4a", 0.3283, 0.3861, 0.9177], ["O", "4a", 0.3392, 0.3683, 0.742], ["O", "4a", 0.3682, 0.1378, 0.0672], ["O", "4a", 0.39, 0.0755, 0.255], ["O", "4a", 0.3891, 0.3817, 0.1922], ["O", "4a", 0.4284, 0.4271, 0.3733], ["O", "4a", 0.4337, 0.1208, 0.4383], ["O", "4a", 0.4447, 0.3645, 0.5596], ["O", "4a", 0.4819, 0.1266, 0.8849], ["O", "4a", 0.4919, 0.1164, 0.7146]], "relaxed_in": "r²SCAN+U (U = 2.7 eV on Mo)", "starting_structure": "a calculated one from the Materials Project"}, "ground_state": {"method": "r²SCAN+U", "program": "our DFT code", "energy_above_hull_meV_per_atom": 5, "magnetic_order": "ferromagnetic", "kind_of_order_is_decided_in_this_method": false}, "notes_on_the_results": {"notes": ["The basins leave out 11% of the cell, where the density is under 0.001 electrons per bohr³.", "The remaining notes are on the crystal's structure and ground state.", "The magnetic order is undecided, since the lowest states are too close to rank with confidence. The spins lie 8.2 Å or more apart and hardly couple, so they would be paramagnetic at all but the lowest temperatures."]}, "run_times": {"this_property": ["Our DFT code, r²SCAN+U single point with Bader charges (66 atoms, 48 k-points, spin-polarised): 5.0 min on 16 vCPUs (AMD EPYC)."]}}